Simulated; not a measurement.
{"formula": "Bi4B6O15", "space_group": "C2/c", "property": "refractive index and optical absorption", "method": {"name": "r²SCAN with spin–orbit coupling, by independent particles, with the shift that would give HSE06's gap without the coupling, and without excitons, local fields or phonons", "program": "dft", "known_error": "In our tests it missed 15 measured gaps of compounds of Tl, Pb or Bi by 0.4 eV on average, mostly too low, and eight refractive indices were 4% too high."}, "notes": ["Each transition is smeared by 0.1 eV, which limits how well an onset is placed.", "The remaining notes are on the crystal's structure and ground state.", "With spin–orbit coupling a gap in r²SCAN is usually too narrow, so it needn't be nearer the real one than the gap without."], "caution": "The crystal's structure or ground state is in some doubt; see the notes after the results.", "values": {"refractive_index_at_long_wavelengths": 2.18, "electronic_permittivity": 4.74, "refractive_index_at_589_nm": 2.25, "refractive_index_at_589_nm_by_polarisation": {"at 46° from c": 2.24, "along b": 2.25, "at 38° from a": 2.26}, "birefringence_at_long_wavelengths": 0.015, "birefringence_at_589_nm": 0.018, "abbe_number": 21, "onset_of_direct_absorption_at_1_per_μm_eV": 4.06, "onset_above_band_gap_eV": 0.04, "onset_of_direct_absorption_at_10_per_μm_eV": 4.23, "direct_absorption_at_589_nm_per_μm": 0, "efficiency_of_an_ideal_solar_cell_0.5_μm_thick_by_direct_absorption_percent": 0.0}, "structure": {"cell": {"a": 11.828, "b": 4.531, "c": 19.432, "beta": 98.09}, "sites": [["Bi", "8f", 0.1293, 0.1889, 0.0934], ["Bi", "8f", 0.1461, 0.1996, 0.2999], ["B", "8f", 0.0665, 0.2771, 0.6965], ["B", "8f", 0.0989, 0.2943, 0.9117], ["B", "8f", 0.1694, 0.2065, 0.4723], ["O", "4e", 0, 0.847, 0.25], ["O", "8f", 0.0131, 0.1893, 0.6262], ["O", "8f", 0.0765, 0.4083, 0.1997], ["O", "8f", 0.0855, 0.4015, 0.4364], ["O", "8f", 0.1279, 0.0954, 0.9712], ["O", "8f", 0.1771, 0.1194, 0.7092], ["O", "8f", 0.1826, 0.2856, 0.8631], ["O", "8f", 0.2111, 0.274, 0.5485]], "relaxed_in": "r²SCAN", "starting_structure": "a calculated one from the Materials Project"}, "ground_state": {"method": "r²SCAN", "program": "dft", "energy_above_hull_meV_per_atom": 1, "magnetic_order": "none"}, "notes_on_the_results": {"notes": ["Every transition is moved up by 0.76 eV, which without the coupling would make the least direct gap 4.66 eV, as in HSE06. The coupling narrows r²SCAN's least direct gap by 0.60 eV, to 3.30 eV, which the shift makes 4.06 eV. It narrows r²SCAN's band gap by 0.60 eV, and the same change turns the 4.62 eV in HSE06 into 4.03 eV.", "The polarisations' onsets lie close together: their spread, from where one reaches 1 per μm to where all do, is 0.01 eV.", "Up to 11 eV, the mean ε₂, smoothed by 0.1 eV, has peaks of 4.8 at 5.2 eV and 5.2 at 8.2 eV.", "Without the coupling, by the same functional and shift, absorption would reach 1 per μm at 4.74 eV, which is 0.12 eV above its band gap of 4.62 eV; the spread between polarisations would be 0.17 eV; the index at 589 nm would be 2.17; the Abbe number would be 29.8; a film's efficiency would be 0.0%.", "The remaining notes are on the crystal's structure and ground state.", "The ground state's band edges weren't searched for again with spin–orbit coupling, so its gap with that may be too wide.", "Without spin–orbit coupling, a wide gap in r²SCAN of an oxide of Bi is typically within about 10% of the measured edge of absorption."]}, "run_times": {"this_property": ["r²SCAN single point (50 atoms, 25 k-points): 21 s on 4 vCPUs (AMD EPYC).", "HSE06 single point with band energies (50 atoms, 12 k-points, bands at 4 k-points): 37 s on 16 vCPUs (AMD EPYC).", "r²SCAN+SOC single point with band energies (50 atoms, 25 k-points, with a search for the band edges over many further k-points): 29 s on 16 vCPUs (AMD EPYC).", "r²SCAN+SOC single point with independent-particle optics (50 atoms, 54 k-points, 432-point k-mesh for the optics, 582 bands): 16 min on 16 vCPUs (AMD EPYC).", "r²SCAN single point with independent-particle optics, 2 runs (50 atoms, 291 bands): 55 s (36 k-points, k·p interpolation between the k-points) and 2.1 min (54 k-points, 432-point k-mesh for the optics) on 16 vCPUs (AMD EPYC).", "Together these used 5.4 vCPU-hours."]}}